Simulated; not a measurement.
{"material": "amorphous Si₈₇Al₁₃ oxynitride with 22% N", "nominal_atomic_percent": {"Al": 4.74, "N": 13.98, "O": 49.57, "Si": 31.71}, "how_its_cells_were_made": "The learned potential PET-MAD-S 1.6 cooled 6 melts of about 100 atoms (starting temperature 3700 to 4500 K) at 81 to 99 K/ps, with its pressure corrected to DFT's, to 45% of their starting temperature, and then to 300 K in a few ps. VASP, in r²SCAN+rVV10 without spin, then relaxed each glass's atoms and volume at 0 K. Springs kept the hot anions from pairing. So fast a quench leaves more disorder than a real glass has, and the composition may really crystallise or unmix.", "cell": "Number 6 of 6. One cell's values scatter about the glass's.", "atoms_in_the_cell": {"Al": 5, "N": 15, "O": 51, "Si": 33}, "structure": {"method": "A learned potential's quench, last relaxed in r²SCAN+rVV10 by our DFT code.", "cubic_cell_side_angstrom": 11.278, "positions_angstrom": {"Al": [[3.14, 0.29, 4.3], [2.33, 8.64, 8.99], [5.1, 1.87, 0.58], [7.88, 7.18, 8.61], [8.34, 5.13, 6.03]], "N": [[6.56, 1.68, 10.7], [10.48, 8.66, 3.09], [8.34, 1.38, 6.35], [6.21, 6.6, 8.87], [1.15, 1.26, 7.86], [4.45, 0.42, 10.83], [5.06, 5.97, 11.22], [7.02, 4.49, 10.99], [8.77, 2.75, 9.44], [3.62, 7.62, 9.72], [7.63, 3.96, 7.26], [10.21, 2.93, 7.4], [1.55, 8.74, 2.3], [2.61, 10.42, 8.81], [5.15, 3.76, 3.78]], "O": [[7.8, 8.91, 7.65], [9.55, 10.8, 4.65], [5.98, 1.3, 4.78], [10.47, 1.84, 1.3], [8.08, 2.66, 1.2], [8.22, 6.73, 6.87], [5.92, 1.95, 7.38], [3.98, 6.57, 7.15], [0.36, 3.04, 9.76], [4.09, 8.43, 1.16], [5.39, 1.3, 2.25], [10.93, 0.55, 10.21], [1.05, 6.34, 3.19], [9.84, 4.14, 2.4], [6.32, 10.76, 6.5], [6.51, 10.59, 9.15], [5.36, 4.06, 8.98], [9.08, 1.93, 3.66], [7.56, 5.04, 4.52], [8.33, 8.56, 4.87], [2.09, 1.27, 10.45], [0.84, 10.17, 6.69], [2.66, 6.38, 0.95], [10.6, 5.09, 8.57], [8.21, 8.51, 0.55], [5.14, 8.78, 7.73], [2.91, 0.13, 5.99], [9.12, 7.25, 9.78], [0.02, 10.8, 1.44], [2.4, 10.11, 0.25], [10.83, 8.53, 0.22], [6.28, 5.57, 2.29], [1.04, 8.06, 5.14], [9.8, 4.36, 10.99], [4.84, 3.53, 1.03], [6.49, 10.38, 0.47], [8.95, 11.07, 0.39], [2.55, 4.26, 2.65], [1.0, 3.75, 6.56], [10.09, 5.23, 5.9], [3.33, 10.56, 2.93], [1.3, 7.89, 7.84], [5.21, 6.23, 4.75], [8.1, 10.0, 2.66], [3.47, 2.05, 3.99], [11.06, 1.48, 5.4], [0.61, 4.94, 1.03], [10.23, 8.43, 6.72], [3.04, 4.83, 5.12], [5.07, 4.27, 6.47], [9.64, 6.45, 1.11]], "Si": [[3.44, 3.83, 3.91], [6.65, 1.05, 6.24], [6.37, 9.81, 7.78], [6.07, 0.1, 10.51], [9.49, 1.11, 5.02], [0.56, 8.6, 6.6], [2.96, 11.17, 10.38], [3.87, 7.14, 0.12], [6.13, 5.18, 3.85], [5.95, 5.28, 9.91], [10.41, 0.45, 0.47], [0.73, 7.89, 3.56], [7.69, 2.88, 10.85], [9.15, 9.49, 3.77], [0.8, 1.52, 9.55], [2.95, 9.5, 1.69], [8.7, 8.22, 6.38], [6.0, 3.59, 7.57], [4.74, 7.33, 8.42], [0.05, 9.21, 1.63], [7.91, 10.01, 1.04], [8.6, 2.61, 7.68], [5.81, 4.81, 0.94], [10.29, 4.98, 1.1], [5.26, 2.1, 3.58], [4.28, 5.55, 5.93], [1.99, 11.13, 7.35], [1.77, 5.52, 1.96], [9.34, 2.61, 2.19], [9.45, 7.63, 0.03], [0.32, 2.23, 6.75], [10.21, 3.77, 9.54], [10.88, 4.49, 7.06]]}}, "density": {"method": "The volume that VASP's r²SCAN+rVV10 gave after the learned potential's quench.", "known_error": "It was 4% from the measured density (root mean square) in 45 oxide glasses and dense films.", "g_per_cm3": 2.42}, "thermal_conductivity": {"method": "Calculated by the harmonic theory of Allen and Feldman, in r²SCAN+rVV10 without spin, by our plane-wave PAW DFT code. That relaxed the cell's atoms again at its volume, to 0.003 eV/Å, and found its force constants by perturbation theory, at 500 eV and Γ. They were interpolated to 4×4×4 wavevectors, with the long-ranged forces of the Born charges. A mode's diffusivity sums its couplings to the others by the heat flux, and we gave that sum's delta function a Gaussian's standard deviation of 1.5 meV, which is four spacings of the lower half of the modes. The modes have Bose–Einstein statistics, and the structure is frozen at every temperature. Anharmonicity, the long free paths of sound waves, any electrons' heat and a film's interfaces are left out.", "known_error": "It usually reads low, and it failed its check on films. For about 55 bulk oxide glasses at room temperature, it gave a median 0.8 of the measured value, and 0.65 to 1.1 for eight in ten. About a quarter of those were measured as diffusivities, which we multiplied by our own heat capacities. For 19 oxide and nitride films the median was 0.8 too, but that range was 0.5 to 1.6, and it predicted the changes between one laboratory's films no better than assuming none. In–Zn and In–Ga–Zn oxides read 0.45 to 0.75, and no oxide of Hf or Zr could be checked. Other temperatures are nearly unchecked, and the cold values can be much lower still, as Si₃N₄'s was at 100 K.", "at_300_k_w_per_m_k": 0.974, "along_x_y_and_z_at_300_k_w_per_m_k": [0.753, 0.934, 1.23], "by_temperature_w_per_m_k": {"100 K": 0.446, "150 K": 0.644, "200 K": 0.787, "250 K": 0.893, "300 K": 0.974, "400 K": 1.08, "500 K": 1.15, "600 K": 1.2}}, "dielectric_response": {"method": "Perturbation theory in r²SCAN+rVV10 by our DFT code, on a shifted 2×2×2 mesh, with the ions' part from the harmonic modes at Γ. One soft mode can dominate that part in a cell.", "known_error": "These weren't themselves checked against measurements. In 356 oxide cells both constants were a median 2% above those of a method in VASP, whose static constant erred by about 25% against measured oxides. That one was 1.6 to 1.8 times too high for five of nine films with much La or Zr, and only 0.4 to 0.6 of the four highest measured constants, those of Nb₂O₅, SrTa₂O₆, LaLuO₃ and a bismuth borate.", "electronic_dielectric_constant": 2.52, "static_dielectric_constant": 4.86, "mean_born_charges_e": {"Al": 2.62, "N": -2.04, "O": -1.7, "Si": 3.15}}, "run_times": ["r²SCAN+rVV10 relaxation, perturbation theory with a field and Allen–Feldman sums in our DFT code (104 atoms): 467 s on 16 vCPUs (AMD EPYC)."]}